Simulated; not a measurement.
{"formula": "CuCdF4", "space_group": "I4/mcm", "property": "magnetic ordering temperature, exchange couplings and magnons", "method": {"name": "r²SCAN+U (U = 3 eV on Cu) fit to collinear orders' energies, with a classical Monte Carlo", "program": "The DFT code and UppASD 6.0.2", "known_error": "Our tests had too few crystals with such spins to give its error."}, "notes": ["The couplings are from the energies of collinear orders, with the relaxed crystal held. 14 runs were made, in cells of up to 24 atoms. The k-meshes have 36 to 75 points.", "The Curie–Weiss temperature is much rougher than an ordering temperature, and can have the wrong sign where couplings compete.", "With the same couplings, quantum spins S would have mean-field and Curie–Weiss temperatures (S + 1)/S times as large as these classical ones.", "With a U the couplings and magnons may still be too strong. Classical spins order too low, which can hide that in the temperature.", "The remaining notes are on the crystal's structure and ground state.", "In our tests on five chlorides and bromides, the gap in r²SCAN with a U was up to 1.5 eV too narrow. We have tested no fluoride, whose gap may be several eV too narrow.", "r²SCAN+U can choose the wrong magnetic order, or give one to a crystal that really has none."], "structure": {"cell": {"a": 5.326, "c": 10.295}, "sites": [["Cu", "4d", 0, 0.5, 0], ["Cd", "4a", 0, 0, 0.25], ["F", "16l", 0.1828, 0.6828, 0.1274]], "relaxed_in": "r²SCAN+U (U = 3 eV on Cu)", "starting_structure": "a measured one from the Crystallography Open Database"}, "values": {"neel_temperature_K": null}, "ground_state": {"method": "r²SCAN+U", "program": "dft", "energy_above_hull_meV_per_atom": 0, "magnetic_order": "antiferromagnetic"}, "notes_on_the_results": {"notes": ["Without a U, this fit gave KCuF₃ five times its measured temperature, so with spins on Cu none of the figures below is given as a value.", "They are fitted to E = −Σ J e·e over pairs of unit vectors, so a positive J favours parallel spins. There are 7 couplings, out to 7.5 Å, which take in those of longer bonds. The fit misses the energies by 0.00 meV per spin, where those energies span 1.1 meV per spin. The spins are Cu 1.0 μB, by the orders' net moments.", "The chief couplings in meV, each with the first atom's number of such neighbours and how their spins lie: Cu–Cu +0.04 (4 at 3.77 Å, parallel), +0.02 (2 at 5.15 Å, opposed), 0.00 (4 at 5.33 Å, parallel), −0.22 (4 at 6.38 Å, opposed), −0.01 (4 at 6.38 Å, opposed), 0.00 (8 at 7.41 Å, opposed), −0.01 (2 at 7.53 Å, parallel).", "All of one atom's couplings add up to: Cu +1.05 meV. In such a sum each counts as positive where it favours this order. In the model, parallel spins lie 0.92 meV per spin above this order, with the structure held.", "In the model this order is stable against every small turn, so no spiral, canting or other order lies lower.", "In a classical Monte Carlo (UppASD) it orders at 3.0 K, against 4.1 K in mean field. The Curie–Weiss temperature is −3.0 K.", "Magnons, by UppASD's linear spin-wave theory without anisotropy: their band is 2.4 meV wide, and long waves travel at 1.4 km/s in the fastest direction and 0.80 in the slowest."]}, "run_times": {"this_property": ["r²SCAN+U single point, 11 runs (spin-polarised): from 10 s (12 atoms, 75 k-points) to 32 s (24 atoms, 36 k-points) on 4 vCPUs (AMD EPYC), summing to 4.0 min.", "r²SCAN+U single point, 3 runs (24 atoms, 50 k-points, spin-polarised): 12 to 17 s each on 16 vCPUs (AMD EPYC), summing to 43 s.", "UppASD, classical Heisenberg Monte Carlo temperature scan with the model's ground state and spin waves (4 spins and 56 couplings per cell, supercells of some thousands of spins): 16 s on 16 vCPUs (Intel Xeon).", "Together these used 32 vCPU-minutes."]}}